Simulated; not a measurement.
{"step": "H2O* + I* → HI* + OH*", "covered_by": "I*, 7 in the cell, or 6.3 a nm²", "face": "Mo(321)", "about": "Part of a network of reactions for the thermal atomic layer deposition of Mo on itself. The slab was cut from the crystal at rev-vdW-DF2's lattice (a = 3.149 Å), and is 8.2 Å thick, with its lowest 45% of atoms held. It has narrow (110) terraces, between close-packed steps. In rev-vdW-DF2's tests of this slab with Cl, CO and an adatom, a finer k-mesh than the energies' moved an energy of adsorption by up to 0.02 eV (0.9%), a wider cell (where the site was the same) by 0.010 eV (0.5%), and more held layers by 0.007 eV (0.4%), where the percentages are of those energies' mean size.", "method": "Plane-wave PAW DFT in our DFT code. rev-vdW-DF2 made the structures and vibrations, from starts that learned potentials proposed, and r²SCAN+rVV10, optB88-vdW and RPBE are single points on those structures. optB88-vdW is close kin to rev-vdW-DF2, so their agreement shows little. RPBE has no dispersion, so it binds large fragments too weakly, to the slab and to each other. A star marks what is adsorbed. Energies are electronic, with no zero-point energy unless they say so. PET-MAD ran with D3 dispersion. The slab is Mo66, with its lowest 30 atoms held, in a cell of 1.11 nm² by 25 Å, with a dipole correction. Its k-mesh is 2×2 shifted for structures and 3×3 for energies, which are extrapolated from a Gaussian smearing of 0.2 eV. Each energy had a search for lower electronic states. rev-vdW-DF2's also tested for a magnet, and the other methods have spin only where it found one. In a bond or a structure the slab's atoms are marked (s) and the layer's (l), and z is from the slab's highest atom under the layer alone. Atoms count as bonded within 1.22 times the sum of their covalent radii plus 0.1 Å, and hollows of different stacking aren't told apart. Wavenumbers are with the slab held still, so by the reduced mass the stretch of a bond to one of its atoms is too low, by up to about half where that atom is much the lighter. The layer is held still too, so the stretch of a heavy atom's bond to one of its light atoms can be several times too low. The layer's copies are spectators, and whatever the equation names is added to them. Every structure has that same count, which stay whole on the slab but are arranged anew, and its energy is taken against the layer alone, as its own search arranged it, which needn't be the lowest way. What is added can squeeze the spectators into the rest of a small cell, which can cost more than on a wide face at this coverage. Only a metal atom that is added, bare or in a complex, may bond to spectators, and not if one of its ligands is their like. Any other bond to one counts as another species, and so as another step. Whether such a layer would form, or last at a process's temperature, isn't tested here. Each reactant and product is at its lowest found, in a cell of its own with the whole layer.", "the_layer_alone_in_rev-vdW-DF2": {"copies_by_their_bonds": {"I to 3 Mo": 3, "I to 2 Mo": 3, "I to 5 Mo": 1}}, "search": "The learned potential PET-MAD began 18 scans and 40 guesses with the bonds half made, tried tops in 112 further arrangements of the spectators, and refined the lowest. DFT tried 3 of its lowest paths, and a lower one may exist. Moves between sites, of the spectators too, are taken to be faster than the step.", "known_errors": ["Against 15 barriers of small molecules on Ru, Rh, Ir and NiAl, derived from measurements (three are those of functionals that match molecular beams, one of them RPBE), the mean absolute error was 0.41 eV (46% of the mean size) in rev-vdW-DF2, 0.50 (55%) in r²SCAN+rVV10, 0.35 (39%) in optB88-vdW and 0.16 (18%) in RPBE. On average rev-vdW-DF2 put the 7 from the gas 0.56 eV (77%) too low, the 5 splittings on the surface 0.29 eV (31%) too low and the 3 recombinations 0.28 eV (22%) too high. In rev-vdW-DF2, 29 differences between them of over 0.2 eV (0.87 on average) were 58% off, and 86% had the right sign. So rev-vdW-DF2 missed our pass mark (0.2 eV and 25%, with differences under 50% off and 85% right in sign). RPBE met it. Trends between faces are barely tested. No measured case had a halogen, a precursor or a large ligand, or was on Mo or a silicide.", "That check is of clean faces. Among spectators only two values were checked, water's binding among O on Ru and CO's barrier to burning among O on Rh (with 0.44 of a layer, against the measured 0.5), and the mean absolute error was 0.18 eV (20% of the mean size) in rev-vdW-DF2, 0.33 (37%) in r²SCAN+rVV10, 0.18 (21%) in optB88-vdW and 0.27 (30%) in RPBE. These are too few for a pass.", "A lower arrangement may exist. A fragment that is no step's reactant has seldom had such a start.", "Of 161 random states and tops on covered faces, a search twice as long from another seed found one lower by over 0.1 eV for 29 (18%), by 1.12 eV at most, and only a higher one for 25. It found one for 1 of the 2 that had none.", "In 14 random cases with no spin in the narrower cells, VASP's r²SCAN+rVV10 gave the saddles' heights over their two ends within 0.008 eV of this program's on average (1.0% of their mean size), and 0.04 eV at worst."], "outcome": "The top is a saddle that was converged on DFT's forces, with a negative curvature along its mode. DFT relaxations from its two sides gave the structures before and after it. Those could stop at 0.05 eV/Å, so either may be a shelf and no true minimum.", "top_above_the_reactants_eV": {"covered": {"rev-vdW-DF2": 1.45, "r²SCAN+rVV10": 1.59, "optB88-vdW": 1.49, "RPBE": 1.57, "range": "0.14 eV, 9% of their mean size (0.14 eV without RPBE)"}, "clean": {"rev-vdW-DF2": 0.89, "r²SCAN+rVV10": 0.99, "optB88-vdW": 0.87, "RPBE": 1.11}}, "top_above_the_products_eV": {"covered": {"rev-vdW-DF2": 0.77, "r²SCAN+rVV10": 0.88, "optB88-vdW": 0.82, "RPBE": 0.81, "range": "0.11 eV, 13% of their mean size (0.11 eV without RPBE)"}, "clean": {"rev-vdW-DF2": 0.14, "r²SCAN+rVV10": 0.15, "optB88-vdW": 0.16, "RPBE": 0.31}}, "reaction_energy_eV": {"covered": {"rev-vdW-DF2": 0.68, "r²SCAN+rVV10": 0.71, "optB88-vdW": 0.67, "RPBE": 0.77, "range": "0.10 eV, 14% of their mean size (0.04 eV without RPBE)", "signs": "agree"}, "clean": {"rev-vdW-DF2": 0.75, "r²SCAN+rVV10": 0.84, "optB88-vdW": 0.71, "RPBE": 0.79}}, "rise_of_the_top_from_the_clean_face_eV": {"rev-vdW-DF2": 1.73, "r²SCAN+rVV10": 1.82, "optB88-vdW": 1.72, "RPBE": 1.9, "range": "0.18 eV, 10% of their mean size (0.10 eV without RPBE)", "signs": "agree"}, "rates": {"about": "By transition-state theory, at kT/h over the highest in free energy of the top and the two sides, with no tunnelling, diffusion or count of equivalent paths. Where two fragments meet, a constant is per site, and is to be multiplied by both coverages. The adsorbate's atoms vibrate harmonically on a rigid slab, with imaginary modes and those under 50 cm⁻¹ raised to that, which understates the entropy of what is loosely bound. They leave out the layer's own vibrations and the entropy of its arrangements.", "°C": [200, 300, 400], "forward": {"rev-vdW-DF2_zero_point_change_to_the_top_eV": -0.14, "rev-vdW-DF2_prefactor_over_the_top_at_300_°C_per_s": "8.6e+11", "log10_rate_constant_per_s": {"rev-vdW-DF2": [-2.1, 0.4, 2.1], "r²SCAN+rVV10": [-3.6, -0.9, 1.0], "optB88-vdW": [-2.4, 0.1, 1.8], "RPBE": [-3.3, -0.7, 1.2], "range": [1.5, 1.3, 1.1], "range_without_RPBE": [1.5, 1.3, 1.1]}}, "backward": {"rev-vdW-DF2_zero_point_change_to_the_top_eV": 0.0, "rev-vdW-DF2_prefactor_over_the_top_at_300_°C_per_s": "2.3e+12", "log10_rate_constant_per_s": {"rev-vdW-DF2": [4.2, 5.6, 6.6], "r²SCAN+rVV10": [3.0, 4.6, 5.8], "optB88-vdW": [3.6, 5.1, 6.2], "RPBE": [3.8, 5.3, 6.3], "range": [1.2, 1.0, 0.8], "range_without_RPBE": [1.2, 1.0, 0.8]}}}, "in_rev-vdW-DF2": {"apart": {"H2O*": "O to 1 Mo", "I*": "I to 2 Mo", "HI*": "I to 1 Mo", "OH*": "O to 2 Mo"}, "along_the_path": {"before": {"eV_against_the_top_on_the_structures_mesh": -1.17, "parting_O1–H3_Å": 0.99, "forming_H3–I4_Å": 2.6, "bonded": "O to 1 Mo; I to 1 Mo"}, "top": {"eV_against_the_top_on_the_structures_mesh": 0.0, "parting_O1–H3_Å": 1.78, "forming_H3–I4_Å": 1.72, "bonded": "O to 2 Mo; I to 1 Mo"}, "after": {"eV_against_the_top_on_the_structures_mesh": -0.17, "parting_O1–H3_Å": 3.48, "forming_H3–I4_Å": 1.65, "bonded": "O to 2 Mo; I to 1 Mo"}}, "at_the_top": {"bonds_to_the_slab_Å": {"O1–Mo(s)": [2.1, 2.4], "I4–Mo(s)": [3.14]}, "own_bonds_Å": {"O1–H2": 0.98, "H3–I4": 1.72}, "bader_charge_e": -0.56, "bader_charges_e": {"O1": -1.15, "H2": 0.54, "H3": 0.12, "I4": -0.08}, "work_function_eV": {"the_layer_alone": 4.52, "with_it": 4.32}, "wavenumbers_cm-1": "158i 36 72 76 211 419 526 570 672 780 1434 3485", "to_the_nearest_spectators_Å": ["H2–I(l) 3.27", "O1–I(l) 3.32", "I4–I(l) 3.60"], "structure_Å": "O1 0.00 0.00 1.43; H2 0.66 0.71 1.29; H3 0.65 -1.21 2.57; I4 1.24 -2.74 3.07; Mo(s) 0.09 -1.40 -0.13; Mo(s) -1.92 0.47 0.08; Mo(s) 1.97 -3.14 0.05; I(l) 3.56 2.13 1.85; I(l) -2.66 1.71 2.47; I(l) 4.12 -1.68 1.19"}}, "doubts": ["Some of these results are doubtful; see the notes after them."], "notes_on_the_results": {"doubts": ["In rev-vdW-DF2 1 of 6 starts of HI* didn't stay as they were. The lowest of those became H* + I*, 0.00 eV below the given state, which may be short-lived."]}, "run_times": ["a search for a fragment's layers with the learned potential PET-MAD (78 atoms): 1,413 s on 16 vCPUs (AMD EPYC).", "anneals by molecular dynamics, and relaxations with a learned potential, and not DFT (73 atoms): 92 s on one shared H100.", "relaxations with a learned potential, and not DFT (73 atoms): 1 s on one shared H100.", "rev-vdW-DF2 relaxation of a slab in our DFT code, 4 runs (73 atoms): 122 to 233 s each on 16 vCPUs (AMD EPYC).", "rev-vdW-DF2 single point on a slab in our DFT code, with a search for lower electronic states, 3 runs (73 to 77 atoms): 36 to 488 s each on 16 vCPUs (AMD EPYC, Intel Xeon).", "a search for a fragment's poses with the learned potential PET-MAD (69 atoms): 110 s on 16 vCPUs (AMD EPYC).", "a search for a step's saddles with the learned potential PET-MAD, 2 runs (70 to 77 atoms): 1,081 to 1,093 s each on 16 vCPUs (AMD EPYC).", "a search for a fragment's poses among spectators with the learned potential PET-MAD (76 atoms): 347 s on 16 vCPUs (Intel Xeon).", "rev-vdW-DF2 search for a saddle and its ends in our DFT code, with the learned potential PET-MAD choosing the steps (77 atoms): 1,290 s on 16 vCPUs (AMD EPYC).", "r²SCAN+rVV10 single point on a slab in our DFT code, with a search for lower electronic states, 2 runs (73 to 77 atoms): 234 to 289 s each on 16 vCPUs (AMD EPYC, Intel Xeon).", "optB88-vdW single point on a slab in our DFT code, with a search for lower electronic states, 2 runs (73 to 77 atoms): 80 to 87 s each on 16 vCPUs (AMD EPYC, Intel Xeon).", "RPBE single point on a slab in our DFT code, with a search for lower electronic states, 2 runs (73 to 77 atoms): 42 to 60 s each on 16 vCPUs (AMD EPYC).", "rev-vdW-DF2 force constants of an adsorbate by finite differences in our DFT code (77 atoms): 1,083 s on 16 vCPUs (Intel Xeon)."]}